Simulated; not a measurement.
{"material": "Ge/Si₀.₅Ge₀.₅ on Si(110)", "family": "junctions of silicon, germanium and tin", "design": {"substrate": "Si", "face": "110", "first": "Ge", "second": "Si0.5Ge0.5"}, "junction": "Ge/Si₀.₅Ge₀.₅ on Si(110)", "substrate": "Si", "face": "110", "method": "VASP. Each layer is strained to the substrate's lattice and relaxed in r²SCAN+rVV10. Its band edges are HSE06's, plus the shift that spin–orbit coupling gives the valence edge in r²SCAN. A superlattice of the two, relaxed in r²SCAN, lines them up. An alloy's conduction edge is the centre of its lowest unfolded valley. Its valence edge comes from the centre of its cell's three top levels, split again by the standard three-band formula, with its parents' calculated splitting under this strain and the cell's own strength of spin–orbit coupling.", "check_against_measurements": {"summary": "Against 19 measured junctions on (001), the barrier for holes missed by 0.10 eV on average, which passed narrowly. Most were measured by only one laboratory each, 17 have pure silicon as one side, and only three differ in tin, by up to 10%. The four barriers for electrons all join silicon to alloys with at most 35% germanium, so those in germanium-rich or tin alloys are unchecked, as are junctions of germanium with its tin alloys, the (110) face and the gaps.", "properties": {"barrier for holes": {"bar": "met", "least_change_taken_as_resolved": "0.2 eV"}, "barrier for electrons": {"bar": "missed, with only four measured junctions against the six needed, though those were 0.05 eV off on average", "least_change_taken_as_resolved": "0.2 eV"}}}, "limits": "The atoms are at rest and the interfaces abrupt. Each layer is taken as coherent and uniform, whether or not it could be grown so. This method's gaps are mostly too small, by up to about 0.3 eV in cubic III–V compounds, 0.5 in cubic II–VI ones and 0.9 in ZnO, so it can close a narrow gap that is really open. Against the centre of the top levels in cells of 256 atoms, in r²SCAN without spin–orbit coupling, an alloy's valence edge was mostly within 0.04 eV, but up to 0.12 too low in alloys of very unlike anions, whose highest, partly localised level lay up to 0.18 above it. The small cell also mixes the valleys, so the conduction edge can lie 0.3 eV above the cell's lowest level, and is then uncertain by about 0.1.", "definition": "A barrier is the step in energy that a carrier meets in passing from the first layer into the second, as the mean of the superlattice's two interfaces. For electrons it is the second layer's conduction edge less the first's, and for holes the first layer's valence edge less the second's.", "barriers_eV": {"HSE06": {"electrons": -0.034, "holes": 0.535}, "HSE06 with spin–orbit coupling": {"electrons": -0.034, "holes": 0.554}}, "alignment_as_calculated": "of type II, with electrons in the second layer and holes in the first, whose edges lie 0.14 eV apart (within the method's error of touching), though its smaller barrier is near enough to zero for the method's error to change the type", "first_layer": {"material": "Ge", "cell": "four atoms", "unstrained_a_by_Vegards_law_A": 5.65, "mean_strain_in_plane_percent": -3.86, "strain_along_growth_axis_percent": 2.18, "mean_tensile_stress_in_plane_GPa": -7.5, "mean_bond_lengths_A": {"Ge–Ge": 2.403}, "band_gap_eV": {"HSE06": 0.235, "HSE06 with spin–orbit coupling": 0.173}, "HSE06_valleys_above_conduction_edge_eV": {"X": [0.79, 0.79, -0.0], "Δ": [0.6, 0.6, 0.05], "L": [0.93, 0.93, 0.12, 0.12], "Γ": [0.78]}, "r2SCAN_splitting_of_top_two_valence_bands_eV": 0.193, "structure_before_relaxing": {"cell_A": [[3.841, 0.0, 0.0], [0.0, 5.432, 0.0], [0.0, 0.0, 4.091]], "symbols": ["Ge", "Ge", "Ge", "Ge"], "positions_A": [[0.0, 0.0, 1.023], [0.0, 1.358, 3.068], [1.92, 2.716, 3.068], [1.92, 4.074, 1.023]]}, "structure_after_relaxing": {"cell_A": [[3.841, 0.0, 0.0], [0.0, 5.432, 0.0], [0.0, 0.0, 4.082]], "symbols": ["Ge", "Ge", "Ge", "Ge"], "positions_A": [[0.0, 0.025, 1.021], [-0.0, 1.333, 3.062], [1.92, 2.741, 3.062], [1.92, 4.049, 1.021]]}}, "second_layer": {"material": "Si0.5Ge0.5", "cell": "one special quasirandom structure of 32 atoms", "unstrained_a_by_Vegards_law_A": 5.541, "mean_strain_in_plane_percent": -1.97, "strain_along_growth_axis_percent": 0.76, "mean_tensile_stress_in_plane_GPa": -3.8, "mean_bond_lengths_A": {"Ge–Ge": 2.415, "Si–Ge": 2.373, "Si–Si": 2.337}, "band_gap_eV": {"HSE06": 0.735, "HSE06 with spin–orbit coupling": 0.693}, "HSE06_valleys_above_conduction_edge_eV": {"Δ": [0.23, 0.23, 0.0], "X": [0.36, 0.36, 0.02], "L": [0.92, 0.92, 0.58, 0.58], "Γ": [1.81]}, "splitting_of_top_two_valence_bands_from_its_parents_under_this_strain_eV": 0.098, "small_cells_own_highest_level_above_the_valence_edge_eV": -0.006, "structure_before_relaxing": {"cell_A": [[7.682, 0.0, 0.0], [0.0, 10.864, 0.0], [0.0, 0.0, 7.93]], "symbols": ["Ge", "Si", "Ge", "Ge", "Ge", "Si", "Si", "Si", "Ge", "Ge", "Si", "Ge", "Ge", "Ge", "Ge", "Si", "Si", "Si", "Si", "Ge", "Si", "Si", "Ge", "Si", "Si", "Ge", "Ge", "Ge", "Si", "Ge", "Si", "Si"], "positions_A": [[0.0, 0.0, 0.991], [0.0, 1.358, 2.974], [1.92, 2.716, 2.974], [1.92, 4.074, 0.991], [0.0, 0.0, 4.956], [0.0, 1.358, 6.939], [1.92, 2.716, 6.939], [1.92, 4.074, 4.956], [0.0, 5.432, 0.991], [0.0, 6.79, 2.974], [1.92, 8.148, 2.974], [1.92, 9.506, 0.991], [0.0, 5.432, 4.956], [0.0, 6.79, 6.939], [1.92, 8.148, 6.939], [1.92, 9.506, 4.956], [3.841, 0.0, 0.991], [3.841, 1.358, 2.974], [5.762, 2.716, 2.974], [5.762, 4.074, 0.991], [3.841, 0.0, 4.956], [3.841, 1.358, 6.939], [5.762, 2.716, 6.939], [5.762, 4.074, 4.956], [3.841, 5.432, 0.991], [3.841, 6.79, 2.974], [5.762, 8.148, 2.974], [5.762, 9.506, 0.991], [3.841, 5.432, 4.956], [3.841, 6.79, 6.939], [5.762, 8.148, 6.939], [5.762, 9.506, 4.956]]}, "structure_after_relaxing": {"cell_A": [[7.682, 0.0, 0.0], [0.0, 10.864, 0.0], [0.0, 0.0, 7.896]], "symbols": ["Ge", "Si", "Ge", "Ge", "Ge", "Si", "Si", "Si", "Ge", "Ge", "Si", "Ge", "Ge", "Ge", "Ge", "Si", "Si", "Si", "Si", "Ge", "Si", "Si", "Ge", "Si", "Si", "Ge", "Ge", "Ge", "Si", "Ge", "Si", "Si"], "positions_A": [[0.0, 0.067, 0.987], [-0.027, 1.374, 2.977], [1.935, 2.7, 2.99], [1.949, 4.041, 0.956], [-0.0, 0.01, 4.935], [0.027, 1.374, 6.893], [1.935, 2.699, 6.879], [1.949, 4.041, 4.962], [-0.0, 5.445, 0.987], [0.03, 6.809, 2.977], [1.939, 8.184, 2.991], [1.95, 9.518, 1.018], [0.0, 5.389, 4.935], [-0.03, 6.809, 6.892], [1.937, 8.185, 6.881], [1.95, 9.519, 4.908], [3.841, 0.061, 0.987], [3.868, 1.322, 2.974], [5.747, 2.699, 2.991], [5.733, 4.041, 1.018], [3.841, 0.012, 4.935], [3.814, 1.322, 6.896], [5.748, 2.7, 6.88], [5.733, 4.041, 4.908], [3.841, 5.44, 0.987], [3.812, 6.749, 2.974], [5.745, 8.185, 2.989], [5.732, 9.518, 0.956], [3.841, 5.391, 4.935], [3.87, 6.749, 6.896], [5.743, 8.184, 6.879], [5.732, 9.519, 4.962]]}}, "superlattice_before_relaxing": {"cell_A": [[7.682, 0.0, 0.0], [0.0, 10.864, 0.0], [0.0, 0.0, 32.12]], "symbols": ["Ge", "Ge", "Ge", "Ge", "Ge", "Ge", "Ge", "Ge", "Ge", "Ge", "Ge", "Ge", "Ge", "Ge", "Ge", "Ge", "Ge", "Ge", "Ge", "Ge", "Ge", "Ge", "Ge", "Ge", "Ge", "Ge", "Ge", "Ge", "Ge", "Ge", "Ge", "Ge", "Ge", "Ge", "Ge", "Ge", "Ge", "Ge", "Ge", "Ge", "Ge", "Ge", "Ge", "Ge", "Ge", "Ge", "Ge", "Ge", "Ge", "Ge", "Ge", "Ge", "Ge", "Ge", "Ge", "Ge", "Ge", "Ge", "Ge", "Ge", "Ge", "Ge", "Ge", "Ge", "Ge", "Si", "Ge", "Ge", "Ge", "Si", "Si", "Si", "Ge", "Ge", "Si", "Ge", "Ge", "Ge", "Ge", "Si", "Si", "Si", "Si", "Ge", "Si", "Si", "Ge", "Si", "Si", "Ge", "Ge", "Ge", "Si", "Ge", "Si", "Si", "Ge", "Si", "Ge", "Ge", "Ge", "Si", "Si", "Si", "Ge", "Ge", "Si", "Ge", "Ge", "Ge", "Ge", "Si", "Si", "Si", "Si", "Ge", "Si", "Si", "Ge", "Si", "Si", "Ge", "Ge", "Ge", "Si", "Ge", "Si", "Si"], "positions_A": [[0.0, 0.025, 1.021], [0.0, 1.333, 3.062], [1.92, 2.741, 3.062], [1.92, 4.049, 1.021], [0.0, 0.025, 5.103], [0.0, 1.333, 7.144], [1.92, 2.741, 7.144], [1.92, 4.049, 5.103], [0.0, 0.025, 9.185], [0.0, 1.333, 11.226], [1.92, 2.741, 11.226], [1.92, 4.049, 9.185], [0.0, 0.025, 13.267], [0.0, 1.333, 15.308], [1.92, 2.741, 15.308], [1.92, 4.049, 13.267], [0.0, 5.457, 1.021], [0.0, 6.765, 3.062], [1.92, 8.173, 3.062], [1.92, 9.481, 1.021], [0.0, 5.457, 5.103], [0.0, 6.765, 7.144], [1.92, 8.173, 7.144], [1.92, 9.481, 5.103], [0.0, 5.457, 9.185], [0.0, 6.765, 11.226], [1.92, 8.173, 11.226], [1.92, 9.481, 9.185], [0.0, 5.457, 13.267], [0.0, 6.765, 15.308], [1.92, 8.173, 15.308], [1.92, 9.481, 13.267], [3.841, 0.025, 1.021], [3.841, 1.333, 3.062], [5.762, 2.741, 3.062], [5.762, 4.049, 1.021], [3.841, 0.025, 5.103], [3.841, 1.333, 7.144], [5.762, 2.741, 7.144], [5.762, 4.049, 5.103], [3.841, 0.025, 9.185], [3.841, 1.333, 11.226], [5.762, 2.741, 11.226], [5.762, 4.049, 9.185], [3.841, 0.025, 13.267], [3.841, 1.333, 15.308], [5.762, 2.741, 15.308], [5.762, 4.049, 13.267], [3.841, 5.457, 1.021], [3.841, 6.765, 3.062], [5.762, 8.173, 3.062], [5.762, 9.481, 1.021], [3.841, 5.457, 5.103], [3.841, 6.765, 7.144], [5.762, 8.173, 7.144], [5.762, 9.481, 5.103], [3.841, 5.457, 9.185], [3.841, 6.765, 11.226], [5.762, 8.173, 11.226], [5.762, 9.481, 9.185], [3.841, 5.457, 13.267], [3.841, 6.765, 15.308], [5.762, 8.173, 15.308], [5.762, 9.481, 13.267], [0.0, 0.067, 17.316], [7.655, 1.374, 19.305], [1.935, 2.7, 19.318], [1.949, 4.041, 17.285], [7.682, 0.01, 21.264], [0.027, 1.374, 23.222], [1.935, 2.699, 23.208], [1.949, 4.041, 21.29], [7.682, 5.445, 17.316], [0.03, 6.809, 19.306], [1.939, 8.184, 19.32], [1.95, 9.518, 17.347], [0.0, 5.389, 21.264], [7.652, 6.809, 23.221], [1.937, 8.185, 23.209], [1.95, 9.519, 21.237], [3.841, 0.061, 17.316], [3.868, 1.322, 19.302], [5.747, 2.699, 19.32], [5.733, 4.041, 17.346], [3.841, 0.012, 21.264], [3.814, 1.322, 23.225], [5.748, 2.7, 23.209], [5.733, 4.041, 21.237], [3.841, 5.44, 17.316], [3.812, 6.749, 19.303], [5.745, 8.185, 19.318], [5.732, 9.518, 17.284], [3.841, 5.391, 21.264], [3.87, 6.749, 23.224], [5.743, 8.184, 23.207], [5.732, 9.519, 21.29], [0.0, 0.067, 25.211], [7.655, 1.374, 27.201], [1.935, 2.7, 27.214], [1.949, 4.041, 25.181], [7.682, 0.01, 29.159], [0.027, 1.374, 31.118], [1.935, 2.699, 31.103], [1.949, 4.041, 29.186], [7.682, 5.445, 25.211], [0.03, 6.809, 27.202], [1.939, 8.184, 27.216], [1.95, 9.518, 25.243], [0.0, 5.389, 29.159], [7.652, 6.809, 31.117], [1.937, 8.185, 31.105], [1.95, 9.519, 29.133], [3.841, 0.061, 25.211], [3.868, 1.322, 27.198], [5.747, 2.699, 27.215], [5.733, 4.041, 25.242], [3.841, 0.012, 29.159], [3.814, 1.322, 31.121], [5.748, 2.7, 31.105], [5.733, 4.041, 29.133], [3.841, 5.44, 25.211], [3.812, 6.749, 27.199], [5.745, 8.185, 27.214], [5.732, 9.518, 25.18], [3.841, 5.391, 29.159], [3.87, 6.749, 31.12], [5.743, 8.184, 31.103], [5.732, 9.519, 29.186]]}, "superlattice_after_relaxing": {"cell_A": [[7.682, 0.0, 0.0], [0.0, 10.864, 0.0], [0.0, 0.0, 32.12]], "symbols": ["Ge", "Ge", "Ge", "Ge", "Ge", "Ge", "Ge", "Ge", "Ge", "Ge", "Ge", "Ge", "Ge", "Ge", "Ge", "Ge", "Ge", "Ge", "Ge", "Ge", "Ge", "Ge", "Ge", "Ge", "Ge", "Ge", "Ge", "Ge", "Ge", "Ge", "Ge", "Ge", "Ge", "Ge", "Ge", "Ge", "Ge", "Ge", "Ge", "Ge", "Ge", "Ge", "Ge", "Ge", "Ge", "Ge", "Ge", "Ge", "Ge", "Ge", "Ge", "Ge", "Ge", "Ge", "Ge", "Ge", "Ge", "Ge", "Ge", "Ge", "Ge", "Ge", "Ge", "Ge", "Ge", "Si", "Ge", "Ge", "Ge", "Si", "Si", "Si", "Ge", "Ge", "Si", "Ge", "Ge", "Ge", "Ge", "Si", "Si", "Si", "Si", "Ge", "Si", "Si", "Ge", "Si", "Si", "Ge", "Ge", "Ge", "Si", "Ge", "Si", "Si", "Ge", "Si", "Ge", "Ge", "Ge", "Si", "Si", "Si", "Ge", "Ge", "Si", "Ge", "Ge", "Ge", "Ge", "Si", "Si", "Si", "Si", "Ge", "Si", "Si", "Ge", "Si", "Si", "Ge", "Ge", "Ge", "Si", "Ge", "Si", "Si"], "positions_A": [[-0.001, 0.045, 0.985], [-0.001, 1.326, 3.047], [1.918, 2.742, 3.044], [1.922, 4.025, 0.984], [0.0, 0.023, 5.091], [-0.0, 1.332, 7.132], [1.921, 2.741, 7.129], [1.92, 4.049, 5.087], [0.0, 0.027, 9.176], [0.0, 1.329, 11.222], [1.92, 2.742, 11.215], [1.921, 4.046, 9.173], [-0.0, 0.023, 13.266], [0.001, 1.341, 15.301], [1.929, 2.74, 15.29], [1.923, 4.05, 13.254], [0.001, 5.451, 1.02], [0.001, 6.761, 3.056], [1.919, 8.177, 3.048], [1.923, 9.491, 1.009], [-0.0, 5.46, 5.099], [-0.0, 6.766, 7.138], [1.921, 8.174, 7.138], [1.921, 9.477, 5.094], [-0.0, 5.456, 9.176], [-0.0, 6.763, 11.215], [1.92, 8.174, 11.223], [1.921, 9.481, 9.181], [-0.0, 5.461, 13.257], [-0.001, 6.775, 15.293], [1.929, 8.18, 15.321], [1.923, 9.476, 13.27], [3.841, 0.046, 0.982], [3.842, 1.332, 3.042], [5.763, 2.74, 3.059], [5.76, 4.037, 1.014], [3.841, 0.024, 5.086], [3.841, 1.33, 7.132], [5.761, 2.741, 7.137], [5.761, 4.05, 5.097], [3.841, 0.028, 9.181], [3.841, 1.332, 11.228], [5.762, 2.741, 11.224], [5.761, 4.046, 9.18], [3.841, 0.026, 13.274], [3.84, 1.313, 15.333], [5.753, 2.742, 15.308], [5.759, 4.049, 13.266], [3.84, 5.449, 1.016], [3.84, 6.766, 3.05], [5.763, 8.179, 3.033], [5.759, 9.48, 0.978], [3.841, 5.461, 5.094], [3.841, 6.763, 7.138], [5.761, 8.174, 7.13], [5.761, 9.477, 5.083], [3.841, 5.456, 9.181], [3.841, 6.766, 11.222], [5.762, 8.175, 11.214], [5.761, 9.482, 9.173], [3.841, 5.463, 13.267], [3.842, 6.746, 15.328], [5.753, 8.178, 15.304], [5.759, 9.478, 13.258], [0.001, 0.047, 17.351], [7.656, 1.38, 19.319], [1.937, 2.698, 19.335], [1.949, 4.062, 17.32], [7.682, 0.012, 21.274], [0.028, 1.375, 23.232], [1.936, 2.7, 23.221], [1.95, 4.04, 21.304], [7.681, 5.45, 17.315], [0.029, 6.813, 19.31], [1.941, 8.18, 19.333], [1.95, 9.508, 17.358], [0.0, 5.385, 21.265], [7.652, 6.809, 23.224], [1.937, 8.186, 23.214], [1.95, 9.522, 21.244], [3.841, 0.044, 17.353], [3.868, 1.322, 19.321], [5.745, 2.7, 19.322], [5.733, 4.051, 17.352], [3.841, 0.013, 21.279], [3.814, 1.324, 23.235], [5.748, 2.701, 23.214], [5.732, 4.04, 21.241], [3.842, 5.446, 17.321], [3.811, 6.747, 19.315], [5.742, 8.18, 19.346], [5.733, 9.52, 17.326], [3.841, 5.386, 21.272], [3.871, 6.75, 23.228], [5.743, 8.185, 23.22], [5.732, 9.522, 21.309], [0.0, 0.066, 25.22], [7.654, 1.377, 27.206], [1.936, 2.7, 27.226], [1.95, 4.043, 25.192], [7.682, 0.012, 29.161], [0.027, 1.366, 31.124], [1.929, 2.699, 31.119], [1.948, 4.039, 29.2], [7.682, 5.448, 25.22], [0.031, 6.811, 27.214], [1.94, 8.185, 27.22], [1.951, 9.518, 25.248], [-0.0, 5.383, 29.169], [7.653, 6.799, 31.13], [1.93, 8.178, 31.093], [1.948, 9.524, 29.132], [3.841, 0.061, 25.217], [3.868, 1.322, 27.199], [5.745, 2.7, 27.218], [5.732, 4.043, 25.247], [3.841, 0.013, 29.156], [3.815, 1.34, 31.099], [5.754, 2.698, 31.104], [5.734, 4.04, 29.135], [3.841, 5.442, 25.216], [3.811, 6.748, 27.205], [5.744, 8.185, 27.228], [5.731, 9.518, 25.193], [3.841, 5.384, 29.162], [3.87, 6.766, 31.101], [5.751, 8.179, 31.108], [5.734, 9.523, 29.197]]}, "run_times": ["r²SCAN+rVV10 relaxation of a strained layer in VASP, 2 runs (4 to 32 atoms): 193 to 872 s each on 16 vCPUs (AMD EPYC).", "r²SCAN and HSE06 levels of a strained layer in VASP, 2 runs (4 to 32 atoms): 400 to 1,861 s each on 16 vCPUs (AMD EPYC).", "r²SCAN levels of a strained layer, without and with spin–orbit coupling, in VASP, 2 runs (4 to 32 atoms): 54 to 417 s each on 16 vCPUs (AMD EPYC, Intel Xeon).", "r²SCAN relaxation of the superlattice in VASP (128 atoms): 2,154 s on 60 vCPUs (Intel Xeon)."]}